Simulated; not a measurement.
{"formula": "YbFeGe", "space_group": "C2/m", "property": "magnetic ground state among collinear orders", "method": {"name": "r²SCAN", "program": "dft", "known_error": "On metals of V to Ni other than oxides and halides in our tests, it told rightly whether a magnet has a net moment or is an antiferromagnet in 82 of 96, made strong magnets' net moments 14% too large on average, and gave moments to 13 of 22 that have no magnetic order."}, "notes": ["The moments are spins alone, and a site's is that within a sphere whose radius is about 0.4 of its atom's shortest bond.", "The values with spin–orbit coupling rest on a further run, with no atom moved and the spins started along c. All the others leave it out.", "A real form can lie above another if it is made at high pressure or temperature. DFT can also misrank two forms, as r²SCAN puts rutile above anatase, and hcp Co above bcc.", "r²SCAN binds trivalent Yb too weakly, by about 0.6 eV for each Yb atom beyond its usual error, and divalent YbCl₂ by 0.4, in our tests against measurement. It also puts Yb's filled 4f levels too high, which narrows the gap of a compound of divalent Yb or closes it. r²SCAN puts the magnetic metals Cr, Fe and Co too low in energy beside many of their compounds, so one that has been made can seem unstable, most of all where that element is among its competing phases.", "r²SCAN can give a metal moments that are too large, or that the real one lacks, and can choose the wrong order."], "caution": "Some of these results are doubtful; see the notes after them.", "values": {"magnetic_order": "antiferromagnetic", "kind_of_order_is_decided_in_this_method": true, "net_moment_μB_per_formula_unit": 0.0, "site_moments_μB": {"Yb": [0.09, -0.09], "Fe": [2.77, -2.77], "Ge": [0.04, -0.04]}, "with_spin_orbit": {"sizes_of_spin_moments_μB": {"Fe": 2.77}}, "without_it_on_the_same_k_points": {"sizes_of_spin_moments_μB": {"Fe": 2.77}}, "list_of_orders": [{"order": "the ground state's order (spins opposed in none of the Fe–Fe pairs at 2.53 Å, none at 4.04 Å and all at 5.39 Å)", "energy_meV_per_magnetic_atom": -9.6}, {"order": "parallel spins", "energy_meV_per_magnetic_atom": 0}, {"order": "spins opposed in none of the Fe–Fe pairs at 2.53 Å, all at 4.04 Å and none at 5.39 Å", "energy_meV_per_magnetic_atom": 2.0}, {"order": "spins opposed in none of the Fe–Fe pairs at 2.53 Å, all at 4.04 Å and all at 5.39 Å", "energy_meV_per_magnetic_atom": 30}, {"order": "spins opposed in all of the Fe–Fe pairs at 2.53 Å, none at 4.04 Å and all at 5.39 Å", "energy_meV_per_magnetic_atom": 176}]}, "structure": {"cell": {"a": 10.568, "b": 3.874, "c": 6.975, "beta": 125.05}, "sites": [["Yb", "4i", 0.0631, 0, 0.2921], ["Fe", "4i", 0.2852, 0, 0.9237], ["Ge", "4i", 0.351, 0, 0.3261]], "relaxed_in": "r²SCAN", "starting_structure": "a calculated one from the Materials Project"}, "ground_state": {"method": "r²SCAN", "program": "dft", "energy_above_hull_meV_per_atom": 233}, "notes_on_the_results": {"notes": ["By their coarse meshes of k-points, the list's energies can be several meV off.", "Started from a learned potential's guess instead, DFT relaxes the crystal into another form, with space group C2/m and 18.79 Å³ per atom, which is 15 meV per atom lower. That form is antiferromagnetic, with moments of up to 2.79 μB within atomic spheres.", "Another structure of this formula, one built by analogy in space group P4/nmm, lies 149 meV per atom below the crystal.", "Spins are parallel out to 4.02 Å, and opposed in all of the Fe–Fe pairs at 5.51 Å and in none at 5.59 Å.", "This is the lowest state found from 13 collinear starts. The list's distances and energies, per Fe, are from rougher runs with fewer k-points, on the structure relaxed from parallel spins. With the two compared states relaxed and with the full k-points, this state lies 13.7 meV per Fe below parallel spins. The list leaves out further states, from +74 up.", "Spin–orbit coupling takes the ground state's density of states at the Fermi level from 1.09 to 2.08 per eV per atom. So large a change may come from a sharp peak, and is then unreliable."]}}